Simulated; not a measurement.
{"formula": "Sr2CuWO6", "space_group": "I4/mmm", "property": "magnetic ground state among collinear orders", "method": {"name": "r²SCAN", "program": "dft", "known_error": "On oxides and halides that come out as metals without a U in our tests, it told rightly whether a magnet has a net moment or is an antiferromagnet in 25 of 44, and gave moments to 32 of 38 that have no magnetic order. Its competing phases and elements may have used any of our builds. Put on one zero, their energies agreed within 0.13 meV per atom in nine of ten, but about one magnetic run in fifty ended in another state."}, "notes": ["The moments are spins alone, and a site's is that within a sphere whose radius is about 0.4 of its atom's shortest bond.", "A label such as O1 counts that element's sites, in the structure's order.", "The values with spin–orbit coupling rest on a further run, with no atom moved and the spins started along c. All the others leave it out.", "Without a U, r²SCAN can turn an insulating oxide or halide with moments into a metal.", "r²SCAN can give a metal moments that are too large, or that the real one lacks, and can choose the wrong order."], "caution": "Some of these results are doubtful; see the notes after them.", "values": {"magnetic_order": "ferromagnetic", "kind_of_order_is_decided_in_this_method": false, "net_moment_μB_per_formula_unit": 1.0, "magnetisation_T": 0.094, "site_moments_μB": {"Cu": 0.72, "O1": 0.07}, "with_spin_orbit": {"sizes_of_spin_moments_μB": {"Cu": 0.72}, "net_spin_moment_μB_per_formula_unit": 1.0}, "without_it_on_the_same_k_points": {"sizes_of_spin_moments_μB": {"Cu": 0.72}, "net_spin_moment_μB_per_formula_unit": 1.0}, "list_of_orders_from_another_structure_or_filling": [{"order": "parallel spins", "energy_meV_per_magnetic_atom": 0}, {"order": "spins opposed in half of the Cu–Cu pairs at 5.56 Å", "energy_meV_per_magnetic_atom": 0.1}, {"order": "spins opposed in all of the Cu–Cu pairs at 5.56 Å", "energy_meV_per_magnetic_atom": 0.5}]}, "measured": ["Measured on Sr2CuWO6 (I4/m): ordered moment 0.57 μB (for Cu, at 3 K, by neutron diffraction, on a powder).", "Measured on Sr2CuWO6 (I4/m): ordered moment 0.57 μB (for Cu, 3 K, high-flux neutron powder diffraction)."], "structure": {"cell": {"a": 5.702, "c": 7.647}, "sites": [["Sr", "4d", 0, 0.5, 0.25], ["Cu", "2a", 0, 0, 0], ["W", "2b", 0, 0, 0.5], ["O", "4e", 0, 0, 0.2501], ["O", "8h", 0.263, 0.263, 0]], "relaxed_in": "r²SCAN", "starting_structure": "a calculated one from the Materials Project"}, "ground_state": {"method": "r²SCAN", "program": "dft", "energy_above_hull_meV_per_atom": 47}, "notes_on_the_results": {"notes": ["By their coarse meshes of k-points, the list's energies can be several meV off.", "The runs in the list of orders had another structure, spin state or filling of the orbitals than the ground state, so their energies don't measure the coupling of its spins.", "The crystal's relaxation began in space group Fm-3m with 10 atoms in the primitive cell, and didn't keep that symmetry.", "Another structure of this formula, a measured one (COD 1533206) in space group I4/m, lies 20 meV per atom below the crystal.", "The magnetic order is undecided, since the lowest states are too close to rank with confidence. One of them has opposed spins and no net moment, and the values are for another.", "This is the lowest state found from 20 collinear starts. The list's distances and energies, per Cu, are from rougher runs with fewer k-points, on one structure close to the final one. With the two compared states relaxed and with the full k-points, the best other state lies within 0.1 meV per Cu of it.", "The starting structure's symmetry leaves electrons in a partly filled degenerate level, so strains that split it were tried too, and led to this state.", "Parallel spins gain 79 meV per Cu on leaving the crystal's symmetry, under which the electrons share a degenerate level's orbitals equally. That comes from filling some of those orbitals rather than others, together with the distortion, and mostly from the filling if the atoms hardly move.", "It is a half-metal, with its gap in the majority spin."]}}